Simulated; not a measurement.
{"property": "core-level binding energies and their shifts (XPS)", "surface": "bare RuAl(110)", "species": "AlCl3 (aluminium trichloride), after a reaction on the surface. It is split into AlCl2 (bonded to the surface's Ru) and Cl (bonded to the surface's Al and Ru). Within the adsorbate 1 Al–Cl bond opened.", "structure_from": "r²SCAN+rVV10 in our DFT code relaxed it, after a search with a learned potential. That search was for the whole adsorbate and met this product on the way, so other products may lie lower, and the barrier to it wasn't calculated. In that functional it lies at -2.69 eV from the clean slab and the free adsorbate.", "series": ["Core levels of the products of the adsorption of the methylaluminium chlorides on bare RuAl(110), changing the number of Cl", "Core levels of the products of the adsorption of compounds of Al on bare RuAl(110), changing the ligands", "Core levels of the products of the adsorption of the compounds MCl3 on bare RuAl(110), changing the central atom M", "Core levels of the products of the adsorption of AlCl3 on bare silicides and aluminides, changing the compound"], "slab": "The slab was cut from the bulk crystal, with 4 atomic layers. The lowest 2 are held at the bulk's places. Here its cell has 32 Ru, 33 Al and 3 Cl in all, on 1.00 nm², which makes 1.00 of the added species per nm².", "definition": "A binding energy is the energy that takes one electron out of that atom's core shell, with the other electrons relaxed and the nuclei held, as in the main line of an X-ray photoelectron spectrum (XPS). It counts from the Fermi level. For a shift from a gas, the clean face's work function is added. A shift is this line less the other, so that a positive one is a higher binding energy. Its initial-state part is the change in the depth of the shell's Kohn–Sham level without a hole, and its final-state part is the rest, which is negative where the hole is better screened. Satellites, multiplets and vibrations are left out.", "method": "Plane-wave PAW DFT in VASP 6.6.1, in r²SCAN, RPBE and PBEsol, all on that one structure, with a cutoff of 450 eV, real-space projectors, Gaussian smearing of 0.15 eV, a Γ-centred 3×3 mesh, and the Coulomb kernel cut off across the vacuum. The PAW files are Ru, Al_GW and Cl_GW. Each energy is the difference of two self-consistent total energies, with and without the hole (ΔSCF). The hole is spherical and has no spin, and the rest of the core is frozen. The runs have no spin. The electron goes to the Fermi level. Our own classical correction, for a charge and its mirror image with the calculated dipole, takes out the repulsion of the hole's periodic images. Charges are Bader's, from critic2, and count the hole's own. They're only a rough guide to a shift, since a hole makes its atom's basin swell, and the border between two atoms of one element moves easily. So a species' gain of Bader electrons overstates what the hole draws from the slab, most of all where its atom is bonded to the surface. A bond here is a distance within about 0.4 Å of the sum of two covalent radii.", "scale": "The calculation gives only differences, so each functional is made to match one measured line of each element, which no shift depends on: Al 2p3/2 at 72.7 eV from the Fermi level in aluminium (as given by Preobrajenski et al., 2021); Cl 2p3/2 at 207.39 eV in HCl gas (as given by Beach, 1985); Ru 3d5/2 at 280 eV from the Fermi level in ruthenium (as given by the X-Ray Data Booklet).", "known_errors": "Our lab check was on faces of metals, clean and with atoms or small molecules. r²SCAN missed 19 measured shifts of the substrate's own top atoms by 0.07 eV on average, or 20% of their mean size (RPBE by 0.06 eV and PBEsol by 0.06 eV), and by 0.1 at most, and had the right sign in 15 of the 15 of 0.2 eV or more. It missed 34 binding energies by 0.20 eV on average, or 0.05% (RPBE by 0.26 eV and PBEsol by 0.27 eV), and by 0.7 at most. In a change of those from one species or surface to another it missed by 0.29 eV, or 23% of the changes' mean size. That met our own marks. It had no case like this one, with such a species on this sort of substrate, so these values' errors may be larger. The scale of Al and Ru is set in a metallic crystal, and carries over to other materials less well. On such scales r²SCAN's binding energies of gases were off from measurements by -0.1 to +0.1 eV for Sn, -1.2 to -0.3 eV for Ti, -1.1 to -0.3 eV for Cr, +0.3 to +0.4 eV for Fe and +0.2 to +0.9 eV for Co (at most 0.3%), and no other element was tested. A distance between such a line and another element's has that error too, and shifts between like compounds should be surer. On the molecules by which we chose the PAW files, r²SCAN's shifts differed on average from those of all-electron PySCF, whose whole core relaxes, by 0.15 eV for Al (6%; 6 molecules; 0.09 eV in the final-state part alone), 0.09 eV for Cl (3%; 7 molecules; 0.03 eV in the final-state part alone) and 0.34 eV for Ru (5%; 3 molecules; 0.07 eV in the final-state part alone). In tests on Al, Cu or Ru, a line moved by 0.02 eV on average and 0.07 at most with the holes twice as far apart, at the same coverage (6 holes, in PBEsol); by 0.01 eV on average and 0.02 at most with a finer k-mesh (6 holes, in PBEsol); by 0.04 eV on average and 0.14 at most with a cutoff of 600 eV and exact projectors (6 holes, in r²SCAN). At the top of a tall species the holes' distance moved one by 0.11 eV. No thicker slab of a metal was tested. No shift of a surface species from a free molecule was checked against measurements, and such a one also has the error of the face's vacuum level. The lines are for this coverage, and include the field of the species in the other cells. In three PBEsol tests outside metals, a quarter of the coverage moved a line by 0.14 to 0.37 eV, or 14 to 27% of the species' change to the vacuum level. A line also depends on its structure: bonds 0.02 Å shorter moved one molecule's Hf 4f by 0.22 eV.", "substrate": {"about": "Its own lines are of a hole in a supercell of 128 atoms of the bulk crystal, at the slab's calculated lattice. The scales' crystals have lattices of their own, so even a pure metal's line can differ a little from the one that sets its scale.", "binding_energy_eV": {"Ru 3d5/2": {"r²SCAN": 278.67, "RPBE": 278.71, "PBEsol": 278.68}, "Al 2p3/2": {"r²SCAN": 71.62, "RPBE": 71.71, "PBEsol": 71.67}}, "clean_face's_work_function_eV": {"r²SCAN": 4.75, "RPBE": 4.58, "PBEsol": 4.8}, "work_function_with_the_species_in_r²SCAN_eV": 5.37}, "lines": [{"line": "Al 2p3/2", "atom": "Al1", "which_is": "Al in AlCl2, bonded to 2 Cl, and to 2 Ru of the surface", "atoms_like_it_with_itself": 1, "bond_lengths_ang": {"Cl": [2.1, 2.23], "surface Ru": [2.42, 2.67]}, "height_over_the_clean_face's_outermost_heavy_atom_ang": 2.1, "binding_energy_eV": {"r²SCAN": 73.34, "RPBE": 73.32, "PBEsol": 73.29}, "shifts": [{"from": "the substrate's own line", "eV": {"r²SCAN": 1.72, "RPBE": 1.62, "PBEsol": 1.62}, "initial-state_part_in_r²SCAN_eV": 1.59, "final-state_part_in_r²SCAN_eV": 0.13}, {"from": "free AlCl3's Al bonded to 3 Cl", "eV": {"r²SCAN": -4.55, "RPBE": -4.49, "PBEsol": -4.32}, "initial-state_part_in_r²SCAN_eV": -1.45, "final-state_part_in_r²SCAN_eV": -3.1}], "in_r²SCAN": {"bader_charge_without_and_with_the_hole_e": [2.0, 1.19], "species'_gain_of_bader_electrons_with_the_hole": 1.61, "correction_for_the_hole's_images_already_included_eV": -0.01}}, {"line": "Cl 2p3/2", "atom": "Cl2", "which_is": "Cl, bonded to Al and 2 Ru of the surface", "atoms_like_it_with_itself": 1, "bond_lengths_ang": {"surface Al": [2.42], "surface Ru": [2.47, 2.49]}, "height_over_the_clean_face's_outermost_heavy_atom_ang": 1.9, "binding_energy_eV": {"r²SCAN": 198.84, "RPBE": 198.89, "PBEsol": 198.96}, "shifts": [{"from": "free AlCl3's Cl bonded to Al", "eV": {"r²SCAN": -2.84, "RPBE": -2.87, "PBEsol": -2.69}, "initial-state_part_in_r²SCAN_eV": 0.6, "final-state_part_in_r²SCAN_eV": -3.44}], "in_r²SCAN": {"bader_charge_without_and_with_the_hole_e": [-0.64, -0.12], "species'_gain_of_bader_electrons_with_the_hole": 0.54, "correction_for_the_hole's_images_already_included_eV": -0.01}}, {"line": "Cl 2p3/2", "atom": "Cl3", "which_is": "Cl in AlCl2, bonded to Al, and to Ru of the surface", "atoms_like_it_with_itself": 1, "bond_lengths_ang": {"Al": [2.23], "surface Ru": [2.51]}, "height_over_the_clean_face's_outermost_heavy_atom_ang": 2.6, "binding_energy_eV": {"r²SCAN": 198.69, "RPBE": 198.72, "PBEsol": 198.75}, "shifts": [{"from": "free AlCl3's Cl bonded to Al", "eV": {"r²SCAN": -3.0, "RPBE": -3.04, "PBEsol": -2.89}, "initial-state_part_in_r²SCAN_eV": -0.03, "final-state_part_in_r²SCAN_eV": -2.97}], "in_r²SCAN": {"bader_charge_without_and_with_the_hole_e": [-0.71, -0.1], "species'_gain_of_bader_electrons_with_the_hole": 0.64, "correction_for_the_hole's_images_already_included_eV": -0.03}}, {"line": "Cl 2p3/2", "atom": "Cl4", "which_is": "Cl in AlCl2, bonded to Al", "atoms_like_it_with_itself": 1, "bond_lengths_ang": {"Al": [2.1]}, "height_over_the_clean_face's_outermost_heavy_atom_ang": 3.9, "binding_energy_eV": {"r²SCAN": 198.44, "RPBE": 198.49, "PBEsol": 198.46}, "shifts": [{"from": "free AlCl3's Cl bonded to Al", "eV": {"r²SCAN": -3.24, "RPBE": -3.28, "PBEsol": -3.18}, "initial-state_part_in_r²SCAN_eV": -1.03, "final-state_part_in_r²SCAN_eV": -2.21}], "in_r²SCAN": {"bader_charge_without_and_with_the_hole_e": [-0.8, -0.05], "species'_gain_of_bader_electrons_with_the_hole": 0.69, "correction_for_the_hole's_images_already_included_eV": -0.15}}, {"line": "Ru 3d5/2", "atom": "Ru5", "which_is": "surface Ru bonded to 6 Al and 4 Ru, and to Cl and Al of the species", "atoms_like_it_with_itself": 1, "bond_lengths_ang": {"Al": [2.54, 2.59, 2.59, 2.6, 2.63, 2.68], "Ru": [2.94, 3.03, 3.08, 3.14], "species Cl": [2.51], "species Al": [2.67]}, "height_over_the_clean_face's_outermost_heavy_atom_ang": 0.1, "binding_energy_eV": {"r²SCAN": 278.79, "RPBE": 278.82, "PBEsol": 278.8}, "shifts": [{"from": "the substrate's own line", "eV": {"r²SCAN": 0.12, "RPBE": 0.11, "PBEsol": 0.12}, "initial-state_part_in_r²SCAN_eV": 0.18, "final-state_part_in_r²SCAN_eV": -0.06}], "in_r²SCAN": {"bader_charge_without_and_with_the_hole_e": [-1.68, -1.49], "correction_for_the_hole's_images_already_included_eV": 0.0}}, {"line": "Al 2p3/2", "atom": "Al6", "which_is": "surface Al bonded to 6 Ru and 3 Al, and to Cl of the species", "atoms_like_it_with_itself": 1, "bond_lengths_ang": {"Ru": [2.52, 2.54, 2.55, 2.59, 2.68, 2.69], "Al": [2.85, 2.92, 3.01], "species Cl": [2.42]}, "height_over_the_clean_face's_outermost_heavy_atom_ang": 0.0, "binding_energy_eV": {"r²SCAN": 72.47, "RPBE": 72.52, "PBEsol": 72.49}, "shifts": [{"from": "the substrate's own line", "eV": {"r²SCAN": 0.85, "RPBE": 0.81, "PBEsol": 0.82}, "initial-state_part_in_r²SCAN_eV": 0.92, "final-state_part_in_r²SCAN_eV": -0.07}], "in_r²SCAN": {"bader_charge_without_and_with_the_hole_e": [1.93, 0.54], "correction_for_the_hole's_images_already_included_eV": 0.0}}, {"line": "Ru 3d5/2", "atom": "Ru7", "which_is": "surface Ru bonded to 6 Al and 4 Ru, and to Al of the species", "atoms_like_it_with_itself": 1, "bond_lengths_ang": {"Al": [2.54, 2.58, 2.59, 2.59, 2.61, 2.62], "Ru": [2.77, 2.97, 3.0, 3.14], "species Al": [2.42]}, "height_over_the_clean_face's_outermost_heavy_atom_ang": 0.0, "binding_energy_eV": {"r²SCAN": 278.72, "RPBE": 278.76, "PBEsol": 278.73}, "shifts": [{"from": "the substrate's own line", "eV": {"r²SCAN": 0.06, "RPBE": 0.05, "PBEsol": 0.04}, "initial-state_part_in_r²SCAN_eV": 0.09, "final-state_part_in_r²SCAN_eV": -0.03}], "in_r²SCAN": {"bader_charge_without_and_with_the_hole_e": [-2.38, -2.13], "correction_for_the_hole's_images_already_included_eV": 0.0}}, {"line": "Ru 3d5/2", "atom": "Ru8", "which_is": "surface Ru bonded to 6 Al and 4 Ru, and to Cl of the species", "atoms_like_it_with_itself": 2, "bond_lengths_ang": {"Al": [2.52, 2.58, 2.58, 2.6, 2.64, 2.68], "Ru": [2.91, 2.99, 3.0, 3.04], "species Cl": [2.49]}, "height_over_the_clean_face's_outermost_heavy_atom_ang": 0.1, "binding_energy_eV": {"r²SCAN": 278.62, "RPBE": 278.66, "PBEsol": 278.65}, "shifts": [{"from": "the substrate's own line", "eV": {"r²SCAN": -0.04, "RPBE": -0.05, "PBEsol": -0.03}, "initial-state_part_in_r²SCAN_eV": 0.1, "final-state_part_in_r²SCAN_eV": -0.14}], "in_r²SCAN": {"bader_charge_without_and_with_the_hole_e": [-1.53, -1.4], "correction_for_the_hole's_images_already_included_eV": 0.0}}], "agreement_of_the_functionals": {"shifts_whose_sign_they_agree_on": 7, "shifts_whose_sign_they_disagree_on": 0, "other_shifts_within_0.1_eV_of_zero_in_one_or_more": 2, "their_mean_span": "0.09 eV, or 5% of the shifts' mean size"}, "clean_face's_top_atoms'_binding_energies_in_r²SCAN_eV": ["Ru bonded to 6 Al and 4 Ru, 0.0 Å deep: 278.53", "Al bonded to 6 Ru and 4 Al, 0.0 Å deep: 71.71", "Al bonded to 8 Ru and 6 Al, 2.1 Å deep: 71.68", "Ru bonded to 8 Al and 6 Ru, 2.1 Å deep: 278.81"], "structure": {"about": "In Å, with z along the outward normal. The atoms with lines are numbered, and the rest of the species and the slab's nearest atoms follow.", "cell_ang": [[11.907, 0.0, 0.0], [-5.954, 8.42, 0.0], [0.0, 0.0, 21.0]], "atoms": ["Al1 0.00 0.00 0.00", "Cl2 -0.31 3.59 -0.15", "Cl3 -2.10 0.51 0.54", "Cl4 0.91 -0.60 1.80", "Ru5 -1.85 0.09 -1.92", "Al6 -0.26 2.12 -2.08", "Ru7 1.29 0.11 -2.04", "Ru8 1.15 4.40 -2.00", "Ru -1.76 4.36 -1.99", "Ru 1.19 2.25 -4.14", "Al 2.63 6.44 -2.09", "Ru -1.77 2.23 -4.14", "Al -0.30 4.36 -4.12", "Al 2.70 -2.05 -2.06", "Al 2.65 2.31 -2.03", "Al 2.69 0.14 -4.22", "Al -3.27 2.25 -2.08", "Al -0.33 6.54 -2.10", "Al -0.27 -1.98 -2.09", "Al -0.31 0.12 -4.12", "Al -3.27 0.13 -4.14", "Al 2.66 4.36 -4.16", "Ru 4.06 0.15 -2.09", "Ru -4.79 0.16 -2.07", "Ru 1.19 -1.98 -4.16", "Ru 1.18 6.46 -4.17", "Ru 4.15 4.37 -2.08", "Ru -1.78 -1.96 -4.15"]}, "run_times": ["the ground state of a slab in VASP, in PBEsol and then RPBE and then r²SCAN (68 atoms): 888 s on 16 vCPUs (AMD EPYC).", "a core hole of a slab in VASP, in PBEsol and then RPBE and then r²SCAN, 8 runs (68 atoms): 670 to 1,504 s each on 16 vCPUs (AMD EPYC, Intel Xeon)."]}